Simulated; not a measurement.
{"film": "amorphous In–Ga–Zn oxide (In:Ga:Zn = 4:1:1)", "defect": "one added H", "series": "Added H atoms in amorphous In–Ga–Zn oxide (In:Ga:Zn = 4:1:1), from site to site", "method": "Plane-wave PAW DFT in our DFT code, at the one k-point (¼, ¼, ¼) and at the film's own fixed lattice. r²SCAN found the structures, with the middle of a smooth cutoff at 330 eV in the searches and then at 540 eV. HSE06, DD-PBE0 and HISS are single points at those structures, at 510 eV. DD-PBE0 has 1/ε∞ = 0.257 of exact exchange, by the film's calculated ε∞, and HISS is a double range-separated hybrid. An even number of electrons was relaxed without spin, and then tested for a lower magnetic state in r²SCAN, but in the hybrids only at saddles with a narrow gap. \"HSE06, relaxed\" is no single point, but has each structure converged again in HSE06. At each charge DFT relaxed starting structures about the site, and for a full shell that stayed there a learned potential proposed more. The lowest form at the site was taken, which needn't be the lowest in the cell. Where hops were searched, it then settled, step by step, into any lower minimum that it reaches with its electrons kept, either over less than 0.2 eV or, if that minimum is no hop away, by a way no higher than its lowest hop. Values are for the settled form unless they say otherwise. H was searched throughout one sphere, of radius 3.5 Å about an O, so its forms lie at different places. At +1 it's a hydroxyl. At −1 it was searched as H⁻ on metal, and separately as a hydroxyl beside two electrons that metals trap within 4.2 Å of the H, and a level takes the lower of those in each method unless it says otherwise. That second search mostly began by drawing two metals together as the O between them made way. It had no learned potential, hops or settling, so how fast its form arises is unknown, and charge 0 wasn't started from it. A hop moves an O or H by over 1.5 Å to another site, or changes what an H is bonded to. It keeps any trapped electrons at every minimum and saddle on its way, and in r²SCAN has a barrier back of at least 0.15 eV. Its barrier is r²SCAN's highest saddle over the start, with no zero-point energy or correction for images. Where it has several, those within 0.1 eV of that one were tested too, and some lower ones, as where its prefactor is large. Its rate adds the waiting time over any of them that lengthens the wait by a quarter or more in some method. An untested one may still be the slowest. A rate is along that one way, and counts no time in any minimum but the start. A hop's end may fall further. A single hop may be undone, so these aren't the activation energies of diffusion. Climbing-image nudged elastic bands (NEBs) ran towards the likeliest neighbouring minima. A saddle was sought at each hump, and any that converged was relaxed down both sides, until saddles, or NEBs with no hump, joined the two ends, or a few rounds had run. The lowest hops found are given, with each sort of end in turn. Rates are from harmonic transition-state theory with quantum modes and no thermal expansion, times Skodje and Truhlar's tunnelling factor for a parabolic barrier. A prefactor is one saddle's rate divided by exp(−barrier/kT), so it includes the zero-point energy, which the barrier leaves out. Every method's rate has r²SCAN's prefactor, in which any other mode within 15 cm⁻¹ of zero counts as 15. The modes are the whole cell's, at the lower cutoff. Structures and charges are r²SCAN's. In, Ga and Zn count as bonded to O within 2.65, 2.35 and 2.5 Å, and to H within 2.45, 2.2 and 2.25. A bond to O is broken or made if it passes that by 0.15 Å on both sides. Coordinates are in Å from the O, the vacant site, the H or the middle of two H.", "film's_making": "The film is modelled by 7 cubic, periodic and stoichiometric cells of 174 atoms, with no surface and no hydrogen of their own. A learned potential cooled each from a melt, at 10 K/ps from 1,900 to 700 K, at no pressure. 1 more of this film's cells was dropped for beginning to crystallise. r²SCAN relaxed the cells to zero pressure, though a cube keeps a shear stress of about 1 GPa, and aged them: it put a vacancy (neutral, and +2) or a proton at each O, or a hydride beside each metal atom, relaxed, undid that and relaxed again, and kept any form that was over 0.04 eV lower with no O–O or metal–metal bond. A wider search can still find lower ones. A sputtered or ALD film isn't made so, and its structure may differ.", "known_errors": "At 34 sites r²SCAN's search was repeated with twice the effort and another seed. Of their 50 lowest barriers, 37 stayed within 0.05 eV. The rest moved by a median of 24%, and three several-fold, mostly as the defect began in another form. At the full cutoff and with opposite finite differences, 12 hops' r²SCAN prefactors moved by 0.08 of a decade (root mean square; 20%), but the harmonic approximation itself wasn't tested. Converged again in cells eight times as large, in r²SCAN at the lower cutoff, 61 barriers moved by 0.10 eV (root mean square; 12% of their mean), and most where the defect rearranges the film widely. Nine more had saddles whose filled level lay over r²SCAN's conduction edge or within 0.3 eV of it, and at least four of those ionised. Even with their electrons kept at the defect, the nine fell by 25% on average (17% in HSE06 at those structures), and two by over 75%. At the same structures, 31 r²SCAN barriers differed in VASP by 0.05 eV (root mean square; 6%). Against the RPA at the same structures, 36 barriers of defects with H were on average 12% lower in r²SCAN, and 7 to 8% in HSE06 and DD-PBE0, while HISS's scattered by 12%. For 24 of bare vacancies, the root mean square difference was 5% in HSE06 and DD-PBE0, 10% in r²SCAN and 14% in HISS. ", "lab_check": "We found no measurement of single hops in a film, or of H⁻'s, so only H⁺'s long-range diffusion was tested. For H⁺ in crystalline In₂O₃, HSE06's diffusivity at 450 °C was 6 times the measured one, within our bar of 30 times, but its activation energy was 44% (0.21 eV) too high, which misses our bar of 25%. In amorphous InGaZnO₄, HSE06's diffusivity (a geometric mean of eight cells) was off from four measured ones by a factor of 12 (from the logarithms' root mean square), within the bar of 30, being about 12 times too low at 100 °C and 19 times too high at 400. Its activation energy was 54% (0.44 eV) over the slope through those four, which misses the bar of 25%, and the other methods' were 46 to 68% over. The search was widened after the first comparison, in which HSE06 had a factor of 14 and 61%. The four are from one study, by way of a later paper's figure, of films rich in H whose ratio we took to be 1:1:1, and don't lie on one line: deuterium's slope up to 200 °C is 0.89 eV, and H's from 300 °C is 1.29. In crystalline ZnO, where we set no bar as measured slopes disagree, HSE06's diffusivity at 300 °C was about 85 times two measured ones, which traps may lower. Models of films' anneals and transistors' drift that were built on like calculations have missed their tests against measurements.", "cell": {"atoms": "In48 Ga12 Zn12 O102", "side_Å": 13.17, "film's_density_g/cm³": 6.37}, "site": "cell 6, site 143, an O that was chosen at random, apart from its cell's others", "charges": [{"charge": "+1", "start": {"hydrogen_is": "a hydroxyl", "hydrogen": [{"nearest_O_Å": 0.988, "next_O_Å": 1.83, "between_those_O_Å": 2.81, "nearest_O's_metals": "In at 2.16 Å (6 O), In at 2.23 Å (5 O), In at 2.51 Å (6 O)", "Bader_charge_e": 0.62}]}, "search": "21 relaxations at neighbouring places, 41 NEBs and 41 saddles", "hops": [{"hop": "the proton moves to another O", "saddles_on_the_way": 3, "H_moves_Å": [2.71], "film's_change": {"furthest_move": "Ga by 1.13 Å", "move_over_0.5_Å": "1 Ga, 2 O and 1 In", "bonds_broken": "1 In–O and 2 Ga–O", "bonds_made": "1 In–O and 1 Ga–O"}, "saddle": {"its_unstable_mode_moves_most": "H", "hydrogen": [{"nearest_O_Å": 1.242, "next_O_Å": 1.25, "between_those_O_Å": 2.49, "nearest_O's_metals": "Zn at 1.93 Å (4 O), In at 2.17 Å (6 O), In at 2.20 Å (6 O)", "Bader_charge_e": 0.62}], "atoms_within_3.5_Å_of_the_moving_H_xyz": "H 0.00 0.00 0.00; O -0.08 -1.05 0.65; O -0.01 1.09 -0.61; Ga 0.26 2.52 0.73; O -0.54 1.62 2.05; In 0.25 -0.28 2.65; Zn 1.20 -2.47 0.39; In -2.15 1.00 -1.50; In -2.22 -1.52 0.93; O -1.88 -1.66 -1.41; O -2.92 0.40 0.41; In 1.48 1.47 -2.18; O 2.36 -0.53 2.03; O 1.16 -0.34 -3.12; In -0.55 -1.57 -2.95; O 3.17 0.64 -1.05", "imaginary_wavenumber_cm⁻¹": 1031}, "end": {"hydrogen_is": "a hydroxyl", "hydrogen": [{"nearest_O_Å": 1.014, "next_O_Å": 1.5, "between_those_O_Å": 2.49, "nearest_O's_metals": "In at 2.04 Å (5 O), In at 2.16 Å (6 O)", "Bader_charge_e": 0.64}]}, "end_over_the_start_eV": {"r²SCAN": -0.23, "HSE06": -0.25, "DD-PBE0": -0.26, "HISS": -0.3}, "barrier_eV": {"r²SCAN": 0.77, "HSE06": 0.76, "DD-PBE0": 0.78, "HISS": 0.89}, "barrier's_range_across_methods": {"eV": 0.13, "percent_of_their_mean": 16}, "zero-point_change_eV": -0.15, "other_saddles_that_slow_it": [{"over_r²SCAN's_highest_eV": {"r²SCAN": -0.11, "HSE06": -0.12, "DD-PBE0": -0.13, "HISS": -0.2}, "imaginary_wavenumber_cm⁻¹": 124, "zero-point_change_eV": -0.02, "prefactor_THz": {"100 °C": 40.0, "250 °C": 42.0, "400 °C": 42.0}}], "rates": {"100 °C": {"prefactor_THz": 6000.0, "log10_of_the_rate_per_second": {"r²SCAN": 4.6, "HSE06": 4.8, "DD-PBE0": 4.8, "HISS": 3.6}, "range_in_decades": 1.2, "H's_rate_over_D's": 1.5}, "250 °C": {"prefactor_THz": 1700.0, "log10_of_the_rate_per_second": {"r²SCAN": 7.2, "HSE06": 7.3, "DD-PBE0": 7.2, "HISS": 6.5}, "range_in_decades": 0.8, "H's_rate_over_D's": 1.4}, "400 °C": {"prefactor_THz": 930.0, "log10_of_the_rate_per_second": {"r²SCAN": 8.6, "HSE06": 8.7, "DD-PBE0": 8.6, "HISS": 8.1}, "range_in_decades": 0.6, "H's_rate_over_D's": 1.3}}, "notes": ["Its rates, and H's over D's (in r²SCAN), count the other saddle given too, while the barrier and the prefactor beside them are those of r²SCAN's highest alone. A height over it is from single points at both saddles, as the search left them, with spin tested only at a narrow gap."]}, {"hop": "the proton moves to another O", "saddles_on_the_way": 2, "H_moves_Å": [2.46], "film's_change": {"furthest_move": "Ga by 1.27 Å", "move_over_0.5_Å": "1 Ga", "bonds_broken": "1 Ga–O", "bonds_made": "1 In–O and 1 Ga–O"}, "saddle": {"its_unstable_mode_moves_most": "H", "hydrogen": [{"nearest_O_Å": 1.143, "next_O_Å": 1.34, "between_those_O_Å": 2.48, "nearest_O's_metals": "Ga at 1.96 Å (4 O), In at 2.21 Å (6 O), In at 2.42 Å (6 O)", "Bader_charge_e": 0.6}], "atoms_within_3.5_Å_of_the_moving_H_xyz": "H 0.00 0.00 0.00; O 1.07 -0.40 0.09; O -1.30 0.28 -0.19; In -1.28 -1.79 -0.53; Ga 1.46 0.24 1.90; In 1.37 1.78 -0.91; O 0.90 1.88 1.27; O 1.58 0.42 -2.64; O 0.64 -0.98 2.91; In 2.75 -0.85 -1.26; In -2.09 1.92 -1.39; O -1.89 -2.09 1.49; O -0.25 2.95 -1.44; O -0.48 -2.17 -2.47; Ga -0.51 2.95 1.69", "imaginary_wavenumber_cm⁻¹": 631}, "end": {"hydrogen_is": "a hydroxyl", "hydrogen": [{"nearest_O_Å": 0.984, "next_O_Å": 1.77, "between_those_O_Å": 2.75, "nearest_O's_metals": "In at 2.18 Å (6 O), In at 2.25 Å (6 O), In at 2.33 Å (6 O)", "Bader_charge_e": 0.59}]}, "end_over_the_start_eV": {"r²SCAN": 0.33, "HSE06": 0.35, "DD-PBE0": 0.35, "HISS": 0.4}, "barrier_eV": {"r²SCAN": 1.22, "HSE06": 1.26, "DD-PBE0": 1.27, "HISS": 1.37}, "barrier's_range_across_methods": {"eV": 0.15, "percent_of_their_mean": 12}, "zero-point_change_eV": -0.12, "other_saddles_that_slow_it": [{"over_r²SCAN's_highest_eV": {"r²SCAN": -0.02, "HSE06": -0.03, "DD-PBE0": -0.04, "HISS": -0.06}, "imaginary_wavenumber_cm⁻¹": 73, "zero-point_change_eV": -0.02, "prefactor_THz": {"100 °C": 8.1, "250 °C": 7.7, "400 °C": 7.5}}], "rates": {"100 °C": {"prefactor_THz": 540.0, "log10_of_the_rate_per_second": {"r²SCAN": -3.2, "HSE06": -3.7, "DD-PBE0": -3.8, "HISS": -4.8}, "range_in_decades": 1.5, "H's_rate_over_D's": 1.1}, "250 °C": {"prefactor_THz": 220.0, "log10_of_the_rate_per_second": {"r²SCAN": 1.4, "HSE06": 1.0, "DD-PBE0": 1.0, "HISS": 0.2}, "range_in_decades": 1.1, "H's_rate_over_D's": 1.1}, "400 °C": {"prefactor_THz": 130.0, "log10_of_the_rate_per_second": {"r²SCAN": 3.9, "HSE06": 3.6, "DD-PBE0": 3.6, "HISS": 3.0}, "range_in_decades": 0.9, "H's_rate_over_D's": 1.1}}, "notes": ["At the saddle, relaxing in HSE06 led to another structure, with a move of 0.6 Å, so that has no value.", "Its rates, and H's over D's (in r²SCAN), count the other saddle given too, while the barrier and the prefactor beside them are those of r²SCAN's highest alone. A height over it is from single points at both saddles, as the search left them, with spin tested only at a narrow gap."]}, {"hop": "the proton moves to another O", "saddles_on_the_way": 1, "H_moves_Å": [1.58], "film's_change": {"furthest_move": "Ga by 1.17 Å", "move_over_0.5_Å": "1 Ga", "bonds_broken": "1 In–O and 1 Ga–O", "bonds_made": "1 In–O and 1 Ga–O"}, "saddle": {"its_unstable_mode_moves_most": "H", "hydrogen": [{"nearest_O_Å": 1.205, "next_O_Å": 1.26, "between_those_O_Å": 2.34, "nearest_O's_metals": "Ga at 1.87 Å (4 O), In at 2.18 Å (6 O), In at 2.24 Å (6 O)", "Bader_charge_e": 0.61}], "atoms_within_3.5_Å_of_the_moving_H_xyz": "H 0.00 0.00 0.00; O -0.10 0.37 1.14; O 0.32 0.37 -1.16; Ga 0.80 1.76 0.27; O 0.23 -2.48 0.40; O -2.52 -0.66 -0.07; In -1.77 -0.03 -1.98; In 0.66 -1.48 2.15; In -2.12 0.31 1.97; O 2.47 1.71 1.04; In -1.83 -2.60 0.46; O 0.10 3.23 -0.50; In 1.88 0.45 -2.64; O -1.50 -1.61 2.57; O -2.35 1.90 -1.64", "imaginary_wavenumber_cm⁻¹": 1105}, "end": {"hydrogen_is": "a hydroxyl", "hydrogen": [{"nearest_O_Å": 1.009, "next_O_Å": 1.63, "between_those_O_Å": 2.54, "nearest_O's_metals": "Ga at 1.85 Å (4 O), In at 2.29 Å (6 O), In at 2.30 Å (6 O)", "Bader_charge_e": 0.61}]}, "end_over_the_start_eV": {"r²SCAN": 0.88, "HSE06": 0.96, "DD-PBE0": 0.97, "HISS": 1.11}, "barrier_eV": {"r²SCAN": 1.43, "HSE06": 1.43, "DD-PBE0": 1.44, "HISS": 1.54}, "barrier's_range_across_methods": {"eV": 0.11, "percent_of_their_mean": 8}, "zero-point_change_eV": -0.13, "rates": {"100 °C": {"prefactor_THz": 6900.0, "log10_of_the_rate_per_second": {"r²SCAN": -3.4, "HSE06": -3.4, "DD-PBE0": -3.6, "HISS": -4.9}, "range_in_decades": 1.5, "H's_rate_over_D's": 5.3}, "250 °C": {"prefactor_THz": 1800.0, "log10_of_the_rate_per_second": {"r²SCAN": 1.5, "HSE06": 1.5, "DD-PBE0": 1.4, "HISS": 0.4}, "range_in_decades": 1.1, "H's_rate_over_D's": 3.0}, "400 °C": {"prefactor_THz": 930.0, "log10_of_the_rate_per_second": {"r²SCAN": 4.3, "HSE06": 4.3, "DD-PBE0": 4.2, "HISS": 3.4}, "range_in_decades": 0.8, "H's_rate_over_D's": 2.4}}, "notes": ["At the end, relaxing in HSE06 led to another structure, with a move of 0.8 Å, so that has no value."]}], "notes": ["At the start, relaxing in HSE06 led to another structure, with a move of 0.6 Å, so that has no value."]}, {"charge": "−1", "start": {"hydrogen_is": "H on metal", "hydrogen": [{"nearest_O_Å": 2.522, "its_metals": "Ga at 1.64 Å (3 O), In at 1.98 Å (5 O)", "Bader_charge_e": -0.48}]}, "search": "41 relaxations at neighbouring places, 11 NEBs and 16 saddles", "ionising": "It can give electrons to the conduction band, as it becomes a hydroxyl. In r²SCAN the lowest such way found has its top 1.10 eV over the start. That is only an upper bound, and has no rate, since the band lies well over its true edge at this k-point.", "hops": "None with a converged saddle and its electrons trapped all the way was found within about 2.5 eV, which doesn't show that there is none."}], "note_on_the_runs": "A run of rough relaxations has up to four, with the time of all and the steps of the longest.", "run_times": ["rough r²SCAN relaxations of a search, in our DFT code, 19 runs (175 atoms): 126 to 584 s each on 8 vCPUs (AMD EPYC).", "rough r²SCAN bands, with their saddles and descents, in our DFT code, 52 runs (175 atoms): 170 to 2,245 s each on 8 vCPUs (AMD EPYC, Intel Xeon).", "r²SCAN saddle search and single point, in our DFT code, 4 runs (175 atoms): 260 to 1,139 s each on 8 vCPUs (AMD EPYC).", "single points in HSE06, DD-PBE0, HISS, with the search for lower states, in our DFT code, 6 runs (175 atoms): 40 to 58 s each on one H200.", "HSE06 saddle search and single point, in our DFT code, 3 runs (175 atoms): 34 to 76 s each on one H200.", "r²SCAN relaxation and single point, in our DFT code, 3 runs (175 atoms): 288 to 300 s each on 8 vCPUs (AMD EPYC).", "HSE06 relaxation and single point, in our DFT code, 3 runs (175 atoms): 31 to 34 s each on one H200.", "the whole cell's rough r²SCAN force constants, by finite differences, in our DFT code, 4 runs (175 atoms): 214 to 228 s each on one H200.", "the whole cell's rough r²SCAN force constants, by finite differences, in our DFT code, 2 runs (175 atoms): 198 to 215 s each on one H100.", "single points in r²SCAN, HSE06, DD-PBE0, HISS, with the search for lower states, in our DFT code, 4 runs (175 atoms): 43 to 50 s each on one H100."]}